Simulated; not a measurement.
{"formula": "BaCu2In", "space_group": "R-3m", "property": "orbital make-up of the electronic states", "method": {"name": "r²SCAN, with Löwdin's projections of the states", "program": "our DFT code", "known_error": "In our tests on 61 crystals, our DFT code and VASP agreed within 0.05 eV on a centre and 1 point on a share nine times in ten, but another choice of orbitals often changes a share by 10 to 60% of itself, and typically moves a centre by 0.1 eV, or by 0.3 for an early metal's d and 0.7 for a metal's p."}, "notes": ["Our DFT code projects the states on free atoms' orbitals, made orthogonal by Löwdin's method, and our own script averages over energy, so counts and shares are approximate.", "A shell's centre is the mean energy of the middle 80% of its filled states, over all its element's atoms, and its marks are the means around their 10% and 90% points. Its count includes its share of the bonds, so a formally empty shell has one too.", "Energies are from the Fermi level, and states are counted down to −12 eV, or −17 for Ba 5p, In 5s and In 5p. A shell may have gaps between its marks, so its centre is a mean and needn't be a level. Weight in a distant band can pull a mark far out, and the centre too.", "Densities of states are of both spins, and are converged to about 5%, except beside narrow peaks and in dips. Those at the Fermi level are averaged over about 0.1 eV, so beside a steep edge they take in its tail.", "The rest of the states lies in shells that aren't named, such as most elements' outer s, or in no orbital, as between the atoms. Most metals' empty p shells aren't projected on, so their neighbours' counts and shares take in part of that weight.", "The empty d shell of Ba is projected on for the shares, and not for the counts.", "The d shell of Ba is wide enough to take in part of the neighbours' states, so its weight at the Fermi level can be too high.", "These states are calculated without spin–orbit coupling, which would split Ba 5p and In 5p."], "structure": {"cell": {"a": 4.517, "c": 17.081}, "sites": [["Ba", "3a", 0, 0, 0], ["Cu", "6c", 0, 0, 0.186], ["In", "3b", 0, 0, 0.5]], "relaxed_in": "r²SCAN", "starting_structure": "a calculated one from the Alexandria database"}, "values": {"filled_shells": {"Ba 5p": {"electrons_per_atom": 6.0, "centre_eV": -14.09, "lower_mark_eV": -14.3, "upper_mark_eV": -14.0}, "Cu 3d": {"electrons_per_atom": 9.8, "centre_eV": -2.98, "lower_mark_eV": -3.6, "upper_mark_eV": -2.3}, "In 5s": {"electrons_per_atom": 1.4, "centre_eV": -5.94, "lower_mark_eV": -7.6, "upper_mark_eV": -1.9}, "In 5p": {"electrons_per_atom": 3.2, "centre_eV": -2.18, "lower_mark_eV": -5.1, "upper_mark_eV": -0.2}}, "states_at_the_fermi_level_per_eV_per_atom": 0.53, "mean_states_per_eV_per_atom_in_ranges_from_the_fermi_level": {"−1.5 to 0 eV": 0.47, "−0.3 to 0 eV": 0.63, "0 to 0.3 eV": 0.44, "0 to 1.5 eV": 0.54}, "shares_at_the_fermi_level_percent": {"In 5p": 40, "Ba 5d": 33, "Cu 3d": 11, "In 5s": 2, "the rest": 14}, "states_at_the_fermi_level_per_eV_per_atom_of_its_element": {"Ba 5d": 0.69, "Cu 3d": 0.12, "In 5s": 0.037, "In 5p": 0.84}}, "ground_state": {"method": "r²SCAN", "program": "our DFT code", "energy_above_hull_meV_per_atom": 86, "magnetic_order": "none"}, "notes_on_the_results": {"notes": ["Within 1.5 eV of the Fermi level the density of states, per eV and atom and averaged over about 0.1 eV, is highest (1.03) at the upper end of that range. Within 1.5 eV of the Fermi level it is lowest (0.32) at +0.35 eV."]}, "run_times": {"this_property": ["Our DFT code, r²SCAN single point with density of states, 2 runs (4 atoms, 9×9×9 k-mesh, 17×17×17 k-mesh for the density of states): 52 to 77 s each on 4 vCPUs (Intel Xeon).", "Of these, the runs added for the analysis of the shells (methods run: r²SCAN) used 3.5 vCPU-minutes.", "Of these, the runs added for the analysis of the Fermi level (methods run: r²SCAN) used 5.1 vCPU-minutes.", "A calculation may also rest on runs that weren't added for it."]}}